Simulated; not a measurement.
{"formula": "Sc5HfGa6", "space_group": "Immm", "property": "relaxed structure and formation energy", "method": {"name": "r²SCAN", "program": "dft", "known_error": "On alloys and other crystals with few anions or none in our tests, it missed measured formation enthalpies by 0.05 eV per atom and volumes by 1.5% on average. Its competing phases and elements may have used any of our builds. Put on one zero, their energies agreed within 0.13 meV per atom in nine of ten, but about one magnetic run in fifty ended in another state."}, "notes": ["A learned potential took the relaxation's first steps, and DFT finished it. No distortion of lower symmetry was looked for, except any that an order of spins or orbitals brings, so the crystal may be unstable against one.", "The values with spin–orbit coupling rest on a further run, with no atom moved. All the others leave it out.", "The hull is built from a list of measured and predicted phases of these elements, in the same method. Most of those were relaxed by a learned potential and then loosely by DFT, which in a few left the potential's cell as it was.", "In our tests the cohesive energies of 22 transition metals missed by 0.4 eV per atom on average, and a compound carries its elements' errors in proportion.", "The states at the Fermi level are averaged over about 0.1 eV.", "A label such as Sc1 counts that element's sites, in the structure's order.", "The formation energy is relative to hcp Sc (ferromagnetic in r²SCAN, unlike the real metal; the moments lower that metal by about 40 meV per Sc atom), hcp Hf and α-Ga.", "Our list of phases has no other structure of this formula, so none was compared."], "structure": {"cell": {"a": 4.706, "b": 6.708, "c": 14.086}, "sites": [["Sc", "2a", 0, 0, 0], ["Sc", "4i", 0, 0, 0.3362], ["Sc", "4j", 0.5, 0, 0.169], ["Hf", "2d", 0.5, 0, 0.5], ["Ga", "4h", 0, 0.2518, 0.5], ["Ga", "8l", 0, 0.2482, 0.1666]], "relaxed_in": "r²SCAN", "before_relaxation": {"source": "a calculated one from the Alexandria database", "space_group": "Immm", "cell": {"a": 4.775, "b": 6.633, "c": 14.258}, "sites": [["Sc", "2a", 0, 0, 0], ["Sc", "4i", 0, 0, 0.3353], ["Sc", "4j", 0.5, 0, 0.1686], ["Hf", "2d", 0.5, 0, 0.5], ["Ga", "4h", 0, 0.2518, 0.5], ["Ga", "8l", 0, 0.2486, 0.1666]]}}, "values": {"formation_energy_eV_per_atom": -0.571, "energy_above_hull_meV_per_atom": 99, "cohesive_energy_eV_per_atom": 4.2, "band_gap_eV": 0.0, "states_at_fermi_level_per_eV_per_atom": 0.43, "unenhanced_sommerfeld_coefficient_mJ_per_K2_per_mol_of_atoms": 1.03, "density_g_per_cm3": 6.14, "volume_Å3_per_atom": 18.53, "magnetic_order": "none", "formation_energy_with_spin_orbit_eV_per_atom": -0.571, "band_gap_with_spin_orbit_eV": 0.0, "states_at_fermi_level_with_spin_orbit_per_eV_per_atom": 0.44, "dimensions_of_bonding": 3, "is_polar": false, "nearest_neighbours_Å": {"Sc–Ga": 2.86, "Hf–Ga": 2.89}, "neighbours": {"Sc1": "8 Ga at 2.88 Å, 4 Sc at 3.35 Å and 2 Hf at 3.35 Å", "Sc2": "8 Ga (2 at 2.86, 4 at 2.90 and 2 at 2.91 Å), 2 Hf at 3.30 Å and 4 Sc (2 at 3.33 and 2 at 3.35 Å)", "Sc3": "8 Ga (2 at 2.87, 4 at 2.88 and 2 at 2.91 Å) and 6 Sc (2 at 3.33 and 4 at 3.35 Å)", "Hf": "8 Ga (4 at 2.89 and 4 at 2.90 Å) and 6 Sc (4 at 3.30 and 2 at 3.35 Å)", "Ga1": "6 Sc (2 at 2.86, 2 at 2.88 and 2 at 2.91 Å), 2 Hf at 2.90 Å and 6 Ga (4 at 3.32, 1 at 3.33 and 1 at 3.38 Å)", "Ga2": "7 Sc at 2.87 to 2.91 Å, 1 Hf at 2.89 Å and 6 Ga (2 at 3.32, 3 at 3.33 and 1 at 3.38 Å)"}, "lowest_mixture_of_other_formulas": [{"formula": "ScGa", "space_group": "Cmcm", "share_of_atoms": 0.833, "formation_energy_eV_per_atom": -0.683, "structure_is_from": "the Materials Project"}, {"formula": "HfGa", "space_group": "I4_1/amd", "share_of_atoms": 0.167, "formation_energy_eV_per_atom": -0.604, "structure_is_by_analogy": true}], "energy_above_that_mixture_meV_per_atom": 99}, "notes_on_the_results": {"notes": ["The HfGa in the mixture lies 29 meV per atom below a measured form, which is in space group Pbcm (COD 1522450).", "No lower state came from starting with parallel spins."]}, "run_times": {"relaxation_and_ground_state": ["The learned potential PET-MAD, first guess at the structure, which DFT may not use (12 atoms): 18 s on 4 vCPUs (AMD EPYC).", "r²SCAN single point, 4 runs (12 atoms): from 19 s (144 k-points, light settings) to 40 s (144 k-points, spin-polarised, light settings) on 4 vCPUs (Intel Xeon), summing to 2.1 min.", "r²SCAN single point (12 atoms, 432 k-points): 13 s on 16 vCPUs (Intel Xeon).", "r²SCAN relaxation (12 atoms, 200 k-points, 6 steps): 19 s on 16 vCPUs (Intel Xeon).", "r²SCAN single point with band energies (12 atoms, 192 k-points, bands at 175 k-points): 22 s on 16 vCPUs (Intel Xeon).", "r²SCAN single point with density of states (12 atoms, 72 k-points, 576-point k-mesh for the density of states): 9 s on 16 vCPUs (Intel Xeon).", "r²SCAN+SOC single point with density of states (12 atoms, 72 k-points, 576-point k-mesh for the density of states): 56 s on 16 vCPUs (Intel Xeon).", "Together these used 41 vCPU-minutes."]}}